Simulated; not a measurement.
{"formula": "CaMnCoSi2", "space_group": "I-4m2", "property": "band gap", "method": {"name": "HSE06, without phonons or spin–orbit coupling", "program": "dft", "known_error": "In our tests HSE06 closed several narrow gaps, of up to 0.3 eV, and an optical one of 0.75 eV. A zero can also be false where the real crystal has a lower symmetry."}, "notes": ["The remaining notes are on the crystal's structure and ground state.", "r²SCAN puts the magnetic metals Cr, Fe and Co too low in energy beside many of their compounds, so one that has been made can seem unstable, most of all where that element is among its competing phases.", "r²SCAN can give a metal moments that are too large, or that the real one lacks, and can choose the wrong order."], "caution": "Some of these results are doubtful; see the notes after them.", "values": {"band_gap_eV": 0.0}, "structure": {"cell": {"a": 3.949, "c": 10.146}, "sites": [["Ca", "2a", 0, 0, 0], ["Mn", "2c", 0, 0.5, 0.25], ["Co", "2d", 0, 0.5, 0.75], ["Si", "4e", 0, 0, 0.3757]], "relaxed_in": "r²SCAN", "starting_structure": "a calculated one from the Alexandria database"}, "ground_state": {"method": "r²SCAN", "program": "dft", "energy_above_hull_meV_per_atom": 45, "band_gap_eV": 0.0, "magnetic_order": "ferrimagnetic"}, "notes_on_the_results": {"notes": ["Neither spin has a gap at the Fermi level in HSE06.", "The moments change markedly in HSE06: one on Co is 1.53 μB, against 0.55 μB in r²SCAN.", "In a metal a hybrid usually overstates the moments of d electrons, so the larger moment needn't be the right one."]}, "run_times": {"this_property": ["HSE06 single point with band energies (5 atoms, 243 k-points, bands at 10 k-points, spin-polarised): 41 s on 16 vCPUs (AMD EPYC).", "HSE06 single point (5 atoms, 243 k-points, spin-polarised): 22 s on 16 vCPUs (AMD EPYC).", "Together these used 17 vCPU-minutes."]}}